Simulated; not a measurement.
{"formula": "Ba2AlNbO6", "space_group": "R-3m", "property": "Bader charges", "method": {"name": "r²SCAN, with Bader's analysis of the density", "program": "our DFT code", "known_error": "In our tests on over 100 crystals, our DFT code's and VASP's mean charges of an element differed by 0.01 e in the median, and by about 0.3 e at most, in perchlorates, where our DFT code's match a calculation with all the electrons."}, "notes": ["Sites are numbered by element in the order of the structure's list, and are given only where an element's atoms differ by 0.05 e or more.", "A Bader charge is not an oxidation state: in a salt it's usually smaller, and in an alloy it also counts how the atoms share the space.", "Our own script averages the atoms' charges, and gives any maximum of the density on a bond between two like atoms of a non-metal or metalloid to those atoms.", "The remaining notes are on the crystal's structure and ground state.", "In a wide-gap oxide of Ti, V, Nb, Ta, Mo or W, the gap in r²SCAN is typically 0 to 15% below the measured edge of absorption, by our tests."], "values": {"mean_charges_e": {"Ba": 1.6, "Al": 2.58, "Nb": 2.78, "O": -1.43}, "charges_of_unlike_sites_e": {"O1": -1.46, "O2": -1.4}, "mean_basin_volumes_Å3": {"Ba": 21.7, "Al": 3.3, "Nb": 8.8, "O": 13.2}}, "structure": {"cell": {"a": 5.757, "c": 28.102}, "sites": [["Ba", "6c", 0, 0, 0.1323], ["Ba", "6c", 0, 0, 0.2822], ["Al", "3a", 0, 0, 0], ["Al", "3b", 0, 0, 0.5], ["Nb", "6c", 0, 0, 0.4064], ["O", "18h", 0.1486, 0.8514, 0.4568], ["O", "18h", 0.163, 0.837, 0.0388]], "relaxed_in": "r²SCAN", "starting_structure": "a calculated one from the Alexandria database"}, "ground_state": {"method": "r²SCAN", "program": "our DFT code", "energy_above_hull_meV_per_atom": 37, "magnetic_order": "none"}, "notes_on_the_results": {"notes": ["The remaining notes are on the crystal's structure and ground state.", "Another structure of this formula, one built by analogy with a form of Sr₂AlNbO₆, in space group Fm-3m, lies 27 meV per atom below the crystal."]}, "run_times": {"this_property": ["Our DFT code, r²SCAN single point with Bader charges (20 atoms, 196 k-points): 19 s on 4 vCPUs (AMD EPYC)."]}}